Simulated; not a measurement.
{"material": "amorphous SiO₂/largely crystalline HfO₂ with an oxide layer of 75% Dy and 25% Ca", "family": "dipole layers between amorphous silica and largely crystalline hafnia", "design": {"dopant": "Ca", "codopant": "Dy", "share": 75}, "added_cations_1e14_per_cm2": {"Ca": 1.81, "Dy": 5.44}, "method": "Learned potentials made this structure. NEP89 quenched the two films, and PET-MAD relaxed them, and then, with every mass set to 25 u, melted the middle of the stack at 5000 K, held it at 3200 K for 4.5 ps, cooled it to 1400 K in 9 ps and then to 100 K, and relaxed it. r²SCAN in our DFT code at 500 eV (PAW, Γ point, dipole correction) then relaxed it for up to 12 steps, towards 0.12 eV/Å. Atoms tagged 0 stayed where the potentials put them, and those tagged 2 moved as one body. The undoped stacks' and crystalline oxides' values were calculated beforehand in our DFT code, with the same PAW files. A threshold shift is the vacuum step of a blank, which is the same stack with a layer of HfO₂, less this stack's. The learned potential is poor for open 4f shells, so it melted Y in place of Dy, and only the DFT relaxation tells the two apart. There Dy is trivalent, with its 4f electrons held in the core, so their levels are left out of the gap.", "check_against_measurements": "This method missed its check: for six elements, differences between mean shifts were 0.32 V off, where 0.25 was allowed and predicting no change gives 0.44. That supports a large change's direction, and not its size. The other quantities are unchecked. No measured shift was compared for Ca. Measured with Dy alone, in other stacks: about −0.25 V from a 1 nm cap, of which an unknown share reached the interface (Van Elshocht et al., Journal of Vacuum Science and Technology B 27, 209, 2009).", "limits": "There is no silicon channel, gate metal or fixed charge, and the layer was put at the interface by hand. The potentials have no explicit long-range electrostatics. PET-MAD's energies favour large dipoles more than r²SCAN's do, so it probably exaggerates differences between layers. The slab's free faces can set its gap. The melt's height is fixed by an assumed volume for each oxide, which the added thickness mostly repeats.", "note": "This is one small glass. Its step scatters from glass to glass by 0.6 to 1.2 V, depending on the layer, so only the mean of many is a prediction. A state's shares are as our DFT code divides it among the atoms, and another division would give other shares.", "caution": "Some of these results are doubtful; see the notes after them.", "zero_of_the_shifts": "The blank only adds HfO₂ to HfO₂, which should shift nothing, yet its vacuum step lies 0.26 ± 0.05 V from that of the stack with no layer, for an unknown cause. So the zero of these shifts is unsure by about that much, and those from the blank were mostly more negative than the measured ones.", "threshold_shift_of_all_cells_V": {"mean": -0.595, "standard_error": 0.078, "cells": 128, "mean_from_the_stack_with_no_layer": -0.33}, "r2SCAN": {"vacuum_step_hafnia_less_silica_eV": -0.651, "slab_gap_eV": 3.772, "highest_filled_state_shares": {"O": 0.93, "Si": 0.0, "Hf": 0.05, "Dy": 0.0, "Ca": 0.01}, "lowest_empty_state_shares": {"O": 0.57, "Si": 0.06, "Hf": 0.3, "Dy": 0.05, "Ca": 0.01}, "threshold_shift_V": -0.639, "largest_force_left_eV_per_angstrom": 0.313, "dopants": {"Ca": {"effective_coordination_number": 4.41, "oxygen_bond_angstrom": 2.317, "share_of_its_oxygens_on_Si": 0.2, "share_of_its_oxygens_on_Hf": 0.8}, "Dy": {"effective_coordination_number": 5.63, "oxygen_bond_angstrom": 2.267, "share_of_its_oxygens_on_Si": 0.47, "share_of_its_oxygens_on_Hf": 0.65}}, "Si_O_Si_bridges": 40, "oxygens_on_one_Si": 15, "O_O_bonds": 0}, "structure_from_the_learned_potentials": {"cell_angstrom": [10.5, 10.5, 29.0], "elements": "O O O Si O Si Si Si Si O O O Si O O Si O O Si O Si O O Si O Si O Si O Si O O O O O Si O O Si O Si O O O O O O Si O O O O O O O Si O Si Si Si Si O Si O O O O O Si O O O O Hf O Hf Hf O O O O O O O O O Hf Hf O O O Hf O Hf O O O O Hf O Hf O O O Hf O Hf Hf O O O O Hf Hf Hf O Hf Hf O Hf O O O Hf Hf Hf O O O Hf O Hf O O O O O O O O Hf O O O Dy O Dy O O O O Dy Ca O O Dy Ca O Dy O O O Dy", "tags": "1010011110010111110000110000100011111101010100100001000111101011010101002212212212222111212111222221221121112122122111121111221212211121211112221111111111111111111", "positions_angstrom": [[2.696, 5.258, 10.417], [8.64, 5.703, 7.596], [2.027, 9.886, 9.568], [5.654, 4.928, 6.786], [6.681, 10.021, 8.895], [6.042, 0.974, 9.199], [3.567, 4.675, 15.443], [4.036, 5.938, 11.073], [1.591, 4.808, 9.329], [6.353, 4.644, 8.232], [8.553, 8.902, 7.477], [6.749, 3.2, 13.821], [1.719, 0.686, 8.576], [4.812, 9.479, 12.422], [2.259, 8.27, 14.956], [9.279, 10.092, 11.564], [4.762, 0.676, 10.244], [0.422, 10.371, 11.819], [2.967, 1.622, 6.007], [2.766, 3.223, 5.696], [8.082, 9.222, 8.975], [2.188, 3.916, 8.065], [7.955, 7.84, 9.899], [1.657, 0.341, 10.856], [8.873, 7.211, 5.448], [7.969, 4.474, 8.442], [9.904, 9.843, 5.436], [2.728, 4.519, 6.65], [9.344, 3.932, 12.291], [0.227, 0.651, 5.977], [0.451, 7.987, 6.818], [4.494, 1.259, 5.514], [9.865, 6.336, 11.1], [9.1, 10.122, 9.95], [8.336, 4.431, 10.014], [4.286, 7.511, 8.391], [1.383, 1.622, 9.896], [7.655, 6.326, 12.3], [8.563, 2.838, 6.054], [2.802, 0.542, 11.983], [8.208, 5.837, 6.025], [7.018, 1.915, 10.019], [2.876, 1.287, 7.602], [1.2, 9.55, 17.525], [8.455, 3.114, 7.668], [5.592, 3.574, 5.92], [3.834, 6.83, 12.454], [9.53, 8.482, 6.264], [0.432, 0.506, 7.593], [6.58, 5.996, 5.977], [1.726, 0.815, 5.315], [4.495, 6.985, 9.886], [4.114, 5.325, 6.911], [0.811, 6.047, 8.604], [7.326, 1.817, 5.639], [8.512, 7.26, 11.33], [5.733, 1.055, 15.31], [4.482, 0.419, 11.827], [5.451, 2.304, 14.226], [1.43, 6.865, 7.352], [4.564, 10.476, 15.924], [1.761, 5.754, 6.201], [9.685, 4.725, 10.934], [0.431, 4.069, 10.164], [8.563, 4.352, 5.369], [6.139, 7.664, 14.117], [5.712, 1.647, 7.753], [5.423, 7.999, 7.524], [5.797, 2.002, 6.182], [5.127, 4.844, 11.503], [2.737, 7.598, 7.982], [9.898, 2.016, 5.673], [8.197, 3.105, 21.871], [9.67, 10.104, 23.256], [7.308, 5.51, 15.553], [9.672, 3.104, 23.256], [1.833, 8.354, 22.153], [6.829, 1.32, 20.042], [0.466, 4.852, 23.624], [2.946, 6.604, 21.868], [4.008, 0.104, 17.409], [5.667, 6.606, 21.674], [8.525, 1.355, 23.684], [3.274, 4.854, 23.682], [8.195, 6.607, 21.872], [6.674, 3.032, 17.729], [0.523, 9.942, 19.412], [4.229, 8.214, 13.895], [0.466, 8.355, 23.627], [9.795, 3.876, 16.01], [5.666, 10.104, 21.675], [5.224, 10.411, 19.646], [1.168, 1.31, 19.905], [0.708, 6.589, 19.518], [0.42, 3.103, 21.668], [5.714, 1.354, 23.631], [2.948, 3.104, 21.868], [8.526, 8.356, 23.685], [4.42, 3.103, 23.258], [4.045, 1.331, 19.853], [7.084, 1.355, 22.16], [3.273, 1.355, 23.681], [0.846, 1.6, 14.902], [7.873, 8.514, 16.289], [7.085, 4.855, 22.158], [1.244, 3.001, 17.619], [7.676, 1.417, 18.219], [1.184, 4.943, 16.739], [0.417, 10.103, 21.669], [9.854, 7.994, 19.025], [0.418, 6.605, 21.669], [8.527, 4.857, 23.684], [5.853, 6.794, 19.502], [7.082, 8.356, 22.161], [1.835, 4.852, 22.153], [8.598, 1.023, 16.26], [10.334, 2.069, 16.443], [0.644, 8.146, 16.078], [9.291, 2.647, 18.524], [4.417, 10.104, 23.259], [1.734, 8.355, 20.005], [7.056, 8.349, 20.042], [1.694, 4.805, 20.045], [6.275, 7.094, 16.173], [1.834, 1.354, 22.152], [9.671, 6.605, 23.256], [4.471, 8.499, 19.591], [5.715, 4.853, 23.628], [1.673, 6.804, 17.664], [4.418, 6.603, 23.258], [5.67, 3.103, 21.674], [8.098, 8.736, 18.346], [3.582, 10.456, 14.626], [6.625, 4.982, 19.921], [3.273, 8.354, 23.68], [3.272, 4.549, 17.013], [0.466, 1.355, 23.624], [6.606, 10.17, 18.038], [4.901, 6.763, 17.699], [10.18, 5.112, 18.533], [0.502, 3.177, 19.483], [2.945, 10.104, 21.869], [8.194, 10.105, 21.872], [5.714, 8.354, 23.634], [5.979, 5.491, 13.39], [8.966, 8.616, 12.172], [8.121, 4.655, 17.628], [9.189, 10.441, 18.791], [4.498, 5.998, 15.06], [5.168, 1.608, 12.73], [10.389, 6.379, 15.796], [8.144, 10.014, 14.781], [9.255, 5.218, 14.264], [8.473, 0.623, 12.512], [2.034, 4.83, 14.901], [7.606, 2.615, 11.852], [5.08, 3.21, 19.454], [4.333, 3.373, 14.713], [1.529, 10.416, 13.998], [7.377, 6.766, 18.03], [10.204, 9.392, 14.825], [4.956, 8.852, 15.91], [3.355, 8.396, 17.804]]}, "structure_after_r2SCAN": {"cell_angstrom": [10.5, 10.5, 29.0], "elements": "O O O Si O Si Si Si Si O O O Si O O Si O O Si O Si O O Si O Si O Si O Si O O O O O Si O O Si O Si O O O O O O Si O O O O O O O Si O Si Si Si Si O Si O O O O O Si O O O O Hf O Hf Hf O O O O O O O O O Hf Hf O O O Hf O Hf O O O O Hf O Hf O O O Hf O Hf Hf O O O O Hf Hf Hf O Hf Hf O Hf O O O Hf Hf Hf O O O Hf O Hf O O O O O O O O Hf O O O Dy O Dy O O O O Dy Ca O O Dy Ca O Dy O O O Dy", "tags": "1010011110010111110000110000100011111101010100100001000111101011010101002212212212222111212111222221221121112122122111121111221212211121211112221111111111111111111", "positions_angstrom": [[2.895, 5.182, 10.293], [8.64, 5.703, 7.596], [2.005, 10.019, 9.705], [5.654, 4.928, 6.786], [6.681, 10.021, 8.895], [6.075, 0.998, 9.191], [3.426, 5.067, 15.284], [4.291, 5.836, 10.845], [1.644, 4.826, 9.335], [6.353, 4.644, 8.232], [8.553, 8.902, 7.477], [6.67, 3.466, 13.762], [1.719, 0.686, 8.576], [4.407, 9.815, 12.446], [2.155, 8.835, 14.456], [9.18, 10.31, 11.498], [4.758, 0.814, 10.211], [0.296, 10.707, 11.794], [2.967, 1.622, 6.007], [2.766, 3.223, 5.696], [8.082, 9.222, 8.975], [2.188, 3.916, 8.065], [7.952, 7.862, 9.892], [1.527, 0.63, 10.84], [8.873, 7.211, 5.448], [7.969, 4.474, 8.442], [9.904, 9.843, 5.436], [2.728, 4.519, 6.65], [9.228, 4.079, 12.293], [0.227, 0.651, 5.977], [0.451, 7.987, 6.818], [4.494, 1.259, 5.514], [9.864, 6.45, 11.147], [9.092, 10.182, 9.879], [8.384, 4.516, 9.992], [4.325, 7.509, 8.21], [1.268, 1.771, 9.733], [7.65, 6.505, 12.332], [8.563, 2.838, 6.054], [2.675, 1.064, 11.889], [8.208, 5.837, 6.025], [7.073, 1.972, 9.932], [2.876, 1.287, 7.602], [1.254, 10.074, 17.217], [8.455, 3.114, 7.668], [5.592, 3.574, 5.92], [4.072, 6.791, 12.166], [9.53, 8.482, 6.264], [0.432, 0.506, 7.593], [6.58, 5.996, 5.977], [1.726, 0.815, 5.315], [4.725, 6.82, 9.598], [4.114, 5.325, 6.911], [0.811, 6.047, 8.604], [7.326, 1.817, 5.639], [8.525, 7.407, 11.353], [5.697, 1.373, 15.164], [4.324, 0.752, 11.769], [5.331, 2.633, 14.136], [1.43, 6.865, 7.352], [4.407, 10.946, 15.795], [1.761, 5.754, 6.201], [9.705, 4.833, 10.973], [0.515, 4.198, 10.299], [8.563, 4.352, 5.369], [5.99, 7.966, 13.889], [5.712, 1.647, 7.753], [5.336, 8.167, 7.299], [5.797, 2.002, 6.182], [5.418, 4.779, 11.347], [2.737, 7.598, 7.982], [9.898, 2.016, 5.673], [8.186, 3.71, 21.567], [9.659, 10.709, 22.952], [7.16, 6.004, 15.384], [9.661, 3.709, 22.952], [1.822, 8.959, 21.849], [6.781, 1.893, 19.772], [0.455, 5.457, 23.32], [2.935, 7.209, 21.564], [4.078, 0.437, 17.362], [5.656, 7.211, 21.37], [8.514, 1.96, 23.38], [3.263, 5.459, 23.378], [8.184, 7.212, 21.568], [6.517, 3.605, 17.466], [0.511, 10.542, 19.072], [4.046, 8.269, 13.643], [0.454, 8.96, 23.322], [9.651, 4.507, 15.881], [5.655, 10.71, 21.371], [5.174, 11.005, 19.356], [1.101, 1.91, 19.591], [0.626, 7.196, 19.247], [0.409, 3.708, 21.364], [5.703, 1.959, 23.327], [2.937, 3.71, 21.564], [8.515, 8.962, 23.381], [4.409, 3.708, 22.954], [4.002, 1.937, 19.583], [7.072, 1.961, 21.856], [3.262, 1.96, 23.377], [0.416, 2.315, 14.485], [7.701, 9.139, 15.97], [7.074, 5.46, 21.854], [1.111, 3.55, 17.357], [7.594, 2.054, 17.967], [1.039, 5.505, 16.512], [0.406, 10.708, 21.365], [9.813, 8.665, 18.842], [0.407, 7.21, 21.365], [8.516, 5.462, 23.38], [5.89, 7.42, 19.238], [7.07, 8.961, 21.857], [1.824, 5.458, 21.849], [8.411, 1.768, 16.002], [10.182, 2.672, 16.192], [0.665, 8.7, 15.746], [9.138, 3.312, 18.378], [4.406, 10.709, 22.955], [1.755, 8.933, 19.664], [7.096, 8.971, 19.746], [1.644, 5.414, 19.741], [6.228, 7.691, 15.92], [1.823, 1.96, 21.848], [9.66, 7.21, 22.952], [4.497, 9.028, 19.447], [5.704, 5.459, 23.324], [1.578, 7.36, 17.368], [4.407, 7.208, 22.954], [5.658, 3.709, 21.37], [8.083, 9.372, 18.032], [3.27, 11.561, 14.868], [6.663, 5.579, 19.59], [3.262, 8.959, 23.376], [3.154, 5.038, 16.854], [0.454, 1.96, 23.32], [6.611, 10.763, 17.79], [4.891, 7.345, 17.469], [10.095, 5.732, 18.285], [0.413, 3.78, 19.228], [2.934, 10.71, 21.565], [8.183, 10.71, 21.568], [5.702, 8.959, 23.329], [5.91, 5.727, 13.403], [8.98, 8.805, 12.106], [7.974, 5.237, 17.485], [9.259, 11.09, 18.273], [4.286, 6.416, 14.857], [5.06, 1.934, 12.626], [10.361, 6.958, 15.454], [8.068, 10.745, 14.579], [9.168, 5.666, 14.058], [8.286, 0.849, 12.34], [1.913, 5.206, 14.698], [7.293, 3.082, 11.662], [4.934, 3.848, 19.167], [4.296, 3.827, 14.562], [1.463, 11.128, 13.908], [7.391, 7.407, 17.746], [10.141, 10.055, 14.743], [4.632, 9.326, 15.516], [3.272, 8.866, 17.743]]}, "notes_on_the_results": {"known_limit": "Where our DFT code holds a lanthanide's 4f shell in the core, it uses pslibrary's PAW files with an added f projector. That projector was set by agreement with VASP, so a repeat in VASP isn't wholly independent. "}, "run_times": ["melt and quench of 2 cells with the learned potential PET-MAD, 64 runs (163 atoms): 2,611 to 8,496 s each on 4 vCPUs (AMD EPYC, Intel Xeon).", "r²SCAN relaxation in our DFT code, 128 runs (163 atoms): 133 to 1,072 s each on 16 vCPUs (AMD EPYC, Intel Xeon).", "HSE06 single point in our DFT code, 4 runs (163 atoms): 507 to 1,267 s each on 16 vCPUs (AMD EPYC, Intel Xeon)."]}